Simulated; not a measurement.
{"material": "amorphous SiO₂/largely crystalline HfO₂ with an oxide layer of Sn, at 10.9×10¹⁴ cations/cm²", "family": "thinner and thicker dipole layers between amorphous silica and largely crystalline hafnia", "design": {"dopant": "Sn", "codopant": null, "share": 50, "cations": 12}, "added_cations_1e14_per_cm2": {"Sn": 10.88}, "method": "Learned potentials made this structure. NEP89 quenched the two films, and PET-MAD relaxed them, and then, with every mass set to 25 u, melted the middle of the stack at 5000 K, held it at 3200 K for 4.5 ps, cooled it to 1400 K in 9 ps and then to 100 K, and relaxed it. r²SCAN at 500 eV (PAW, Γ point, dipole correction) then relaxed it for up to 12 steps, towards 0.12 eV/Å. Atoms tagged 0 stayed where the potentials put them, and those tagged 2 moved as one body. The undoped stacks' and crystalline oxides' values were calculated beforehand in the DFT code, with the same PAW files. A threshold shift is the vacuum step of a blank, which is the same stack with a layer of HfO₂, less this stack's. The blank's layer has as many cations as this one. What HSE06 adds to the blank is taken from a blank with eight. No cell was tested for whether bonds still join the silica to the hafnia.", "check_against_measurements": "At this dose the method failed its check. With La, Al and Y, mean shifts from the blank were 0.37 V off, where predicting no shift gives 0.29, though the three came out in the measured order. From the stack with no layer, which wasn't the check's zero, they were 0.20 V off. The measured values were interpolated or scaled from other doses, and the other elements and quantities are unchecked at this one. No measured shift was compared for Sn.", "limits": "There is no silicon channel, gate metal or fixed charge, and the layer was put at the interface by hand. The potentials have no explicit long-range electrostatics. PET-MAD's energies favour large dipoles more than r²SCAN's do, so it probably exaggerates differences between layers. The slab's free faces can set its gap. The melt's height is fixed by an assumed volume for each oxide, which the added thickness mostly repeats.", "note": "This is one small glass. Its step scatters from glass to glass by 0.6 to 1.2 V, depending on the layer, so only the mean of many is a prediction. A state's shares are as the DFT code divides it among the atoms, and another division would give other shares.", "zero_of_the_shifts": "The blank only adds HfO₂ to HfO₂, which should shift nothing, yet its vacuum step lies 0.41 ± 0.05 V from that of the stack with no layer, for an unknown cause. So the zero of these shifts is unsure by about that much, and those from the blank were mostly more negative than the measured ones.", "threshold_shift_of_all_cells_V": {"mean": 0.073, "standard_error": 0.07, "cells": 122, "mean_from_the_stack_with_no_layer": 0.473}, "r2SCAN": {"vacuum_step_hafnia_less_silica_eV": -2.056, "slab_gap_eV": 2.564, "highest_filled_state_shares": {"Si": 0.0, "O": 0.94, "Hf": 0.05, "Sn": 0.0}, "lowest_empty_state_shares": {"Si": 0.01, "O": 0.61, "Hf": 0.04, "Sn": 0.34}, "threshold_shift_V": 0.432, "largest_force_left_eV_per_angstrom": 0.097, "dopants": {"Sn": {"effective_coordination_number": 5.17, "oxygen_bond_angstrom": 2.046, "share_of_its_oxygens_on_Si": 0.3, "share_of_its_oxygens_on_Hf": 0.67}}, "Si_O_Si_bridges": 41, "oxygens_on_one_Si": 14, "O_O_bonds": 0}, "structure_from_the_learned_potentials": {"cell_angstrom": [10.5, 10.5, 31.0], "elements": "Si Si O O O O Si Si O Si Si Si O O Si O O O O O Si Si Si O Si Si O O Si Si O Si O O O O O Si Si O O O O O O O O O O O Si O Si O O O Si O O O Si O O O O O O O O Si Si O O O O O Hf Hf Hf O O O Hf O O O O O Hf O Hf O Hf O O O O Hf O O Hf O Hf Hf Hf O O Hf Hf O Hf O O O O O Hf O O O O O Hf Hf Hf O Hf O Hf O O O O O O Hf O O O O O Hf O Hf O Sn O O O O O Sn O O Sn O O Sn Sn O O Sn O Sn O O O Sn O O Sn O O O O Sn Sn Sn O O", "tags": "111011101000100000101010100111110001000011100110010010100101111001100101112111111212122221212121122212221112112222121112212121122211112222221121111111111111111111111111111111111111", "positions_angstrom": [[1.386, 1.696, 11.323], [7.935, 1.151, 9.322], [1.932, 5.677, 9.747], [2.651, 1.291, 7.402], [5.016, 1.489, 11.981], [6.351, 4.317, 11.406], [4.712, 10.44, 12.328], [8.625, 1.405, 6.293], [6.117, 9.669, 12.09], [2.862, 2.906, 7.333], [1.826, 6.92, 8.686], [10.411, 3.842, 6.243], [9.02, 7.979, 16.273], [6.499, 3.457, 7.566], [7.624, 4.631, 7.61], [4.256, 3.054, 6.411], [7.015, 5.874, 6.786], [8.949, 10.359, 5.87], [8.266, 8.363, 12.925], [7.37, 8.236, 5.744], [2.378, 2.233, 14.062], [3.783, 0.12, 7.44], [2.538, 4.209, 10.157], [3.461, 9.398, 6.409], [6.967, 8.316, 11.93], [7.291, 8.768, 8.951], [8.755, 1.414, 7.936], [8.806, 3.423, 11.308], [7.726, 2.086, 14.645], [7.496, 3.857, 10.399], [8.133, 1.561, 13.157], [3.342, 10.197, 15.209], [2.096, 7.242, 5.54], [6.136, 8.044, 8.061], [7.091, 1.838, 5.807], [5.25, 5.034, 13.918], [9.135, 4.276, 7.156], [0.604, 6.722, 6.027], [6.324, 7.329, 6.597], [3.176, 3.6, 8.791], [3.888, 7.289, 13.939], [2.352, 1.014, 15.127], [7.046, 2.426, 9.74], [7.843, 4.937, 9.174], [9.776, 2.42, 5.661], [7.451, 8.083, 10.399], [1.802, 8.331, 9.603], [1.421, 3.504, 6.826], [3.222, 7.095, 7.862], [0.061, 1.638, 12.242], [3.409, 7.758, 6.384], [8.639, 8.682, 7.992], [5.351, 6.658, 13.778], [4.869, 7.239, 5.875], [3.579, 9.637, 11.438], [10.0, 7.893, 5.762], [8.78, 8.806, 6.343], [1.642, 0.424, 10.348], [7.026, 10.352, 9.199], [3.719, 3.126, 14.231], [9.032, 1.893, 11.85], [6.287, 7.222, 14.992], [1.375, 3.104, 10.529], [5.224, 0.85, 7.215], [3.758, 9.966, 8.901], [9.89, 8.958, 18.395], [3.551, 4.26, 11.398], [0.204, 5.249, 5.406], [0.657, 6.54, 7.644], [2.672, 9.664, 10.081], [5.748, 2.313, 6.694], [8.869, 0.866, 10.607], [4.191, 2.467, 21.436], [6.875, 2.486, 21.96], [7.926, 2.493, 25.588], [6.995, 9.464, 18.086], [0.429, 5.979, 20.133], [8.514, 4.102, 21.7], [3.216, 7.791, 21.423], [6.55, 2.575, 18.188], [1.286, 5.885, 14.036], [2.676, 5.998, 25.582], [8.606, 7.669, 21.814], [10.368, 2.496, 25.531], [9.488, 5.823, 21.62], [7.928, 5.992, 25.583], [2.67, 9.497, 25.586], [10.322, 7.749, 23.574], [9.073, 7.745, 25.161], [7.51, 8.051, 20.162], [6.486, 9.493, 24.061], [0.453, 4.24, 16.72], [9.074, 0.742, 25.163], [1.652, 5.825, 21.852], [7.599, 4.24, 23.772], [2.201, 1.005, 20.01], [9.363, 5.978, 18.541], [3.82, 0.744, 25.161], [5.072, 0.743, 23.576], [7.601, 0.741, 23.775], [3.178, 0.78, 21.77], [5.073, 7.742, 23.574], [3.82, 7.746, 25.158], [3.822, 4.245, 25.163], [8.379, 0.633, 21.69], [1.77, 9.833, 18.131], [2.141, 4.619, 19.509], [1.237, 5.998, 24.055], [5.865, 2.531, 20.146], [4.172, 6.023, 21.666], [6.486, 5.992, 24.06], [7.6, 7.744, 23.773], [5.072, 4.243, 23.578], [10.324, 0.744, 23.575], [6.97, 6.0, 21.936], [10.369, 5.997, 25.528], [3.176, 4.326, 21.366], [9.111, 2.241, 17.841], [4.848, 7.765, 19.974], [2.35, 7.748, 23.767], [2.351, 0.747, 23.77], [10.064, 0.483, 20.218], [6.485, 2.49, 24.061], [7.948, 4.315, 18.064], [1.234, 9.498, 24.056], [4.815, 4.327, 19.943], [5.917, 9.528, 20.112], [10.364, 9.498, 25.531], [1.237, 2.496, 24.058], [2.675, 2.497, 25.587], [9.428, 2.364, 21.779], [6.817, 6.169, 18.457], [6.819, 4.501, 16.493], [7.398, 4.099, 20.02], [5.111, 9.493, 25.529], [9.073, 4.241, 25.159], [5.117, 2.493, 25.535], [5.119, 5.997, 25.534], [7.922, 9.493, 25.594], [2.351, 4.246, 23.772], [10.126, 3.989, 20.01], [10.495, 2.001, 16.368], [10.323, 4.242, 23.573], [0.531, 8.901, 16.739], [4.807, 0.761, 19.353], [0.782, 9.381, 19.941], [2.282, 8.949, 15.343], [9.041, 2.995, 15.169], [8.812, 5.574, 14.253], [1.501, 2.186, 17.865], [1.697, 2.614, 21.922], [7.544, 0.878, 17.779], [6.03, 7.056, 12.366], [2.465, 1.718, 12.545], [3.176, 0.893, 18.094], [9.163, 9.481, 22.24], [1.699, 9.54, 21.873], [4.987, 3.417, 12.509], [8.253, 7.724, 18.26], [10.183, 7.821, 20.578], [1.009, 2.956, 14.554], [10.443, 4.7, 14.797], [7.305, 0.788, 19.944], [2.529, 6.82, 15.245], [10.376, 0.137, 15.976], [4.127, 10.434, 16.612], [7.557, 0.933, 15.775], [2.327, 4.136, 17.555], [4.285, 10.229, 13.908], [6.65, 9.731, 21.953], [0.486, 2.238, 20.309], [6.264, 2.781, 14.408], [1.282, 7.016, 16.753], [3.506, 5.272, 16.299], [3.902, 2.869, 17.204], [5.091, 3.906, 15.722], [8.192, 7.377, 14.609], [5.855, 6.049, 20.245], [2.008, 7.63, 19.884], [4.156, 9.631, 21.342]]}, "structure_after_r2SCAN": {"cell_angstrom": [10.5, 10.5, 31.0], "elements": "Si Si O O O O Si Si O Si Si Si O O Si O O O O O Si Si Si O Si Si O O Si Si O Si O O O O O Si Si O O O O O O O O O O O Si O Si O O O Si O O O Si O O O O O O O O Si Si O O O O O Hf Hf Hf O O O Hf O O O O O Hf O Hf O Hf O O O O Hf O O Hf O Hf Hf Hf O O Hf Hf O Hf O O O O O Hf O O O O O Hf Hf Hf O Hf O Hf O O O O O O Hf O O O O O Hf O Hf O Sn O O O O O Sn O O Sn O O Sn Sn O O Sn O Sn O O O Sn O O Sn O O O O Sn Sn Sn O O", "tags": "111011101000100000101010100111110001000011100110010010100101111001100101112111111212122221212121122212221112112222121112212121122211112222221121111111111111111111111111111111111111", "positions_angstrom": [[1.385, 1.694, 11.279], [7.942, 1.143, 9.302], [1.926, 5.684, 9.748], [2.651, 1.291, 7.402], [4.994, 1.509, 11.859], [6.41, 4.324, 11.41], [4.702, 10.466, 12.225], [8.625, 1.405, 6.293], [6.091, 9.688, 11.94], [2.862, 2.906, 7.333], [1.826, 6.92, 8.686], [10.411, 3.842, 6.243], [8.985, 8.04, 16.048], [6.499, 3.457, 7.566], [7.624, 4.631, 7.61], [4.256, 3.054, 6.411], [7.015, 5.874, 6.786], [8.949, 10.359, 5.87], [8.262, 8.497, 12.858], [7.37, 8.236, 5.744], [2.408, 2.246, 13.98], [3.783, 0.12, 7.44], [2.532, 4.22, 10.143], [3.461, 9.398, 6.409], [6.982, 8.367, 11.859], [7.291, 8.768, 8.951], [8.755, 1.414, 7.936], [8.873, 3.426, 11.254], [7.697, 2.102, 14.426], [7.535, 3.856, 10.385], [8.06, 1.522, 12.961], [3.377, 10.211, 15.088], [2.096, 7.242, 5.54], [6.136, 8.044, 8.061], [7.091, 1.838, 5.807], [5.224, 5.075, 13.836], [9.135, 4.276, 7.156], [0.604, 6.722, 6.027], [6.324, 7.329, 6.597], [3.176, 3.6, 8.791], [3.906, 7.351, 13.804], [2.4, 1.043, 15.058], [7.069, 2.415, 9.759], [7.843, 4.937, 9.174], [9.776, 2.42, 5.661], [7.503, 8.06, 10.366], [1.78, 8.335, 9.586], [1.421, 3.504, 6.826], [3.222, 7.095, 7.862], [0.074, 1.624, 12.226], [3.409, 7.758, 6.384], [8.639, 8.682, 7.992], [5.356, 6.687, 13.7], [4.869, 7.239, 5.875], [3.531, 9.64, 11.419], [10.0, 7.893, 5.762], [8.78, 8.806, 6.343], [1.626, 0.434, 10.294], [7.026, 10.352, 9.199], [3.73, 3.151, 14.143], [9.068, 1.88, 11.755], [6.283, 7.236, 14.928], [1.367, 3.122, 10.527], [5.224, 0.85, 7.215], [3.758, 9.966, 8.901], [9.802, 9.087, 18.122], [3.563, 4.285, 11.368], [0.204, 5.249, 5.406], [0.657, 6.54, 7.644], [2.646, 9.664, 10.05], [5.748, 2.313, 6.694], [8.966, 0.858, 10.511], [4.146, 2.569, 21.168], [6.833, 2.573, 21.654], [7.885, 2.583, 25.271], [6.903, 9.538, 17.819], [0.376, 6.062, 19.842], [8.457, 4.186, 21.4], [3.137, 7.853, 21.11], [6.438, 2.643, 17.87], [1.341, 5.837, 13.817], [2.636, 6.087, 25.265], [8.547, 7.752, 21.511], [10.327, 2.586, 25.214], [9.438, 5.9, 21.327], [7.887, 6.081, 25.266], [2.629, 9.586, 25.268], [10.281, 7.838, 23.257], [9.032, 7.835, 24.844], [7.438, 8.133, 19.875], [6.445, 9.582, 23.744], [0.321, 4.325, 16.512], [9.033, 0.832, 24.846], [1.614, 5.937, 21.559], [7.558, 4.329, 23.454], [2.172, 1.144, 19.721], [9.31, 6.096, 18.274], [3.779, 0.834, 24.844], [5.031, 0.833, 23.259], [7.56, 0.83, 23.458], [3.151, 0.862, 21.461], [5.032, 7.832, 23.257], [3.779, 7.836, 24.841], [3.782, 4.335, 24.846], [8.345, 0.724, 21.388], [1.698, 9.925, 17.88], [2.083, 4.695, 19.244], [1.196, 6.088, 23.738], [5.802, 2.623, 19.851], [4.13, 6.114, 21.358], [6.445, 6.082, 23.743], [7.559, 7.834, 23.456], [5.031, 4.333, 23.261], [10.283, 0.834, 23.258], [6.914, 6.073, 21.617], [10.328, 6.087, 25.211], [3.136, 4.41, 21.088], [9.032, 2.307, 17.598], [4.776, 7.844, 19.663], [2.309, 7.838, 23.45], [2.31, 0.837, 23.452], [10.028, 0.587, 19.941], [6.444, 2.58, 23.744], [8.006, 4.408, 17.814], [1.193, 9.587, 23.739], [4.766, 4.416, 19.652], [5.84, 9.606, 19.825], [10.323, 9.587, 25.213], [1.196, 2.586, 23.741], [2.634, 2.586, 25.27], [9.396, 2.463, 21.476], [6.776, 6.242, 18.177], [6.868, 4.568, 16.249], [7.357, 4.152, 19.707], [5.07, 9.582, 25.211], [9.032, 4.331, 24.841], [5.076, 2.582, 25.218], [5.078, 6.086, 25.217], [7.881, 9.583, 25.276], [2.31, 4.336, 23.454], [10.058, 4.075, 19.683], [10.413, 2.02, 16.132], [10.282, 4.332, 23.256], [0.476, 8.973, 16.476], [4.731, 0.849, 19.14], [0.7, 9.46, 19.658], [2.294, 8.987, 15.168], [9.025, 3.021, 14.882], [8.84, 5.622, 13.97], [1.393, 2.268, 17.623], [1.639, 2.713, 21.62], [7.457, 0.956, 17.533], [6.096, 7.08, 12.321], [2.483, 1.697, 12.481], [3.114, 0.989, 17.841], [9.112, 9.564, 21.93], [1.641, 9.637, 21.554], [5.004, 3.421, 12.431], [8.18, 7.825, 17.984], [10.122, 7.898, 20.285], [1.044, 2.982, 14.456], [10.436, 4.716, 14.549], [7.259, 0.875, 19.647], [2.5, 6.856, 15.036], [10.371, 0.178, 15.652], [4.144, 10.43, 16.502], [7.576, 0.948, 15.554], [2.218, 4.196, 17.299], [4.35, 10.273, 13.821], [6.607, 9.827, 21.646], [0.445, 2.341, 20.007], [6.236, 2.801, 14.258], [1.177, 7.065, 16.466], [3.458, 5.326, 16.141], [3.812, 2.918, 17.031], [5.089, 3.946, 15.607], [8.158, 7.369, 14.424], [5.792, 6.142, 19.927], [1.936, 7.691, 19.566], [4.095, 9.685, 21.07]]}, "run_times": ["melt and quench of 2 cells with the learned potential PET-MAD, 64 runs (180 atoms): 2,368 to 6,278 s each on 4 vCPUs (AMD EPYC, Intel Xeon).", "r²SCAN relaxation, 126 runs (180 atoms): 95 to 953 s each on 16 vCPUs (AMD EPYC, Intel Xeon).", "HSE06 single point, 4 runs (180 atoms): 495 to 912 s each on 16 vCPUs (AMD EPYC, Intel Xeon)."]}